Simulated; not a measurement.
{"formula": "KLiPO3F·H2O", "space_group": "P2_1/c", "property": "Seebeck coefficient against doping and temperature", "of": {"carriers": "electrons"}, "method": {"name": "Boltzmann equation at a constant relaxation time, on HSE06's bands with spin–orbit coupling, as our own script fitted them to its levels and r²SCAN's", "program": "The DFT code and BoltzTraP2 26.3.1", "known_error": "In our only tests with gaps over 1 eV in r²SCAN, on three oxides and TiCoSb, whose gaps reach 2.2 eV, it fell short of all 14 measured coefficients, typically by a third. Our checks add no k-points between the lines that a note describes, so a value can occasionally be off by several times what they show, above all where many bands cross near an edge, as in a supercell."}, "notes": ["Each mass is that of one parabolic band with as many electrons and the same conductivity or Seebeck coefficient.", "The values without an axis are for grains of all orientations side by side. In so low a symmetry the axes are the conductivity's principal ones, which are found anew at each doping and temperature.", "While one sign of carrier conducts, the coefficient depends on how the relaxation time changes with energy, and not on its length. The second set of values has scattering in proportion to the density of states, which in doped crystals missed measurements by more, nearly always falling short, and sometimes had the wrong sign.", "The highest power factor is sought among the dopings of 10¹⁷ to 10²¹ per cm³ that give the coefficient the carriers' own sign, and leave the Fermi level within 0.5 eV of the gap.", "Doping only moves the Fermi level in the static crystal's bands, which is crude at 10²¹ per cm³. Phonon drag and polarons are left out, and whether the crystal can be so doped or so heated isn't calculated.", "The remaining notes are on the crystal's structure and ground state.", "The gap in r²SCAN is typically 20 to 30% too narrow, by our tests."], "caution": "Some of these results are doubtful; see the notes after them.", "structure": {"cell": {"a": 5.392, "b": 7.406, "c": 12.427, "beta": 108.9}, "sites": [["K", "4e", 0.1637, 0.2232, 0.3436], ["Li", "4e", 0.3193, 0.0406, 0.6371], ["H", "4e", 0.3607, 0.5945, 0.6586], ["H", "4e", 0.456, 0.1038, 0.1581], ["P", "4e", 0.2418, 0.727, 0.9492], ["O", "4e", 0.019, 0.6245, 0.8671], ["O", "4e", 0.2694, 0.704, 0.0739], ["O", "4e", 0.4452, 0.005, 0.209], ["O", "4e", 0.5008, 0.7118, 0.9265], ["F", "4e", 0.1633, 0.5647, 0.4241]], "relaxed_in": "r²SCAN", "starting_structure": "a calculated one from the Materials Project"}, "values": {"net_doping_per_cm3": [1e+18, 1e+19, 1e+20, 1e+21], "seebeck_coefficient_microvolt_per_K": {"300 K": [-414, -223, -73, null], "600 K": [-504, -308, -131, null], "900 K": [-557, -360, -174, null]}, "seebeck_coefficient_with_scattering_by_density_of_states_microvolt_per_K": {"300 K": [-370, -182, -49, null], "600 K": [-458, -264, -96, null], "900 K": [-510, -313, -133, null]}, "seebeck_coefficient_by_axis_microvolt_per_K": {"best conducting": {"300 K": [-415, -223, -72, null], "600 K": [-504, -308, -131, null], "900 K": [-557, -360, -175, null]}, "second": {"300 K": [-414, -222, -73, null], "600 K": [-504, -308, -131, null], "900 K": [-555, -358, -171, null]}, "third": {"300 K": [-414, -222, -74, null], "600 K": [-504, -309, -132, null], "900 K": [-558, -361, -175, null]}}, "conductivity_over_relaxation_time_1e18_per_ohm_m_s": {"300 K": [0.052, 0.51, 5.0, null], "600 K": [0.051, 0.5, 4.9, null], "900 K": [0.05, 0.49, 4.9, null]}, "conductivity_over_relaxation_time_by_axis_1e18_per_ohm_m_s": {"best conducting": {"300 K": [0.053, 0.53, 5.2, null], "600 K": [0.052, 0.52, 5.1, null], "900 K": [0.051, 0.51, 5.0, null]}, "second": {"300 K": [0.052, 0.52, 5.1, null], "600 K": [0.051, 0.51, 5.0, null], "900 K": [0.05, 0.5, 4.9, null]}, "third": {"300 K": [0.05, 0.49, 4.8, null], "600 K": [0.049, 0.49, 4.8, null], "900 K": [0.048, 0.48, 4.7, null]}}, "fermi_level_above_the_conduction_band_bottom_eV": {"300 K": [-0.06, 0.01, 0.14, null], "600 K": [-0.17, -0.05, 0.12, null], "900 K": [-0.31, -0.12, 0.1, null]}, "conductivity_mass_in_electron_masses": {"300 K": [0.55, 0.55, 0.56, null], "600 K": [0.56, 0.56, 0.57, null], "900 K": [0.57, 0.57, 0.58, null]}, "seebeck_mass_in_electron_masses": {"300 K": [0.54, 0.54, 0.54, null], "600 K": [0.54, 0.54, 0.55, null], "900 K": [0.54, 0.55, 0.55, null]}, "highest_power_factor_over_relaxation_time_1e10_W_per_m_K2_s": {"300 K": 3.1, "600 K": 8.5, "900 K": 15}, "doping_at_that_power_factor_per_cm3": {"300 K": 3e+19, "600 K": 1e+20, "900 K": 2e+20}, "seebeck_coefficient_at_that_power_factor_microvolt_per_K": {"300 K": -133, "600 K": -134, "900 K": -136}, "gap_of_these_bands_eV": 6.99}, "ground_state": {"method": "r²SCAN", "program": "dft", "energy_above_hull_meV_per_atom": 36, "magnetic_order": "none"}, "notes_on_the_results": {"notes": ["The bands are r²SCAN's, corrected by a fit to HSE06's own levels at 36 k-points. Near the edges the fit misses a point that is left out of it by about 1 meV, on average.", "The bands have a gap of 6.99 eV, against a gap of 5.83 eV in r²SCAN with spin–orbit coupling.", "Within 0.3 eV of their bottom, the conduction bands have minima at Γ (one valley).", "The sums count the calculated bands' states within 1.2 eV of the band edges, with BoltzTraP2's limit on the Fermi function's argument (fd._FD_XMAX) set to 60. For the second set, our script finds the mean squared velocity at each energy in bins of 0.005 meV, on up to eight randomly shifted k-meshes.", "BoltzTraP2 interpolated the bands from 258 k-points that symmetry leaves distinct, and misses further points near the edges by about 1 meV. The crystal's lattice planes lie up to 11.8 Å apart, so each k-point near a band edge was put on a line of 12 across the zone, at right angles to those planes. As a check, the sums were repeated with lines of half as many, and with a Fourier series that is smoother from one line to the next, each time with other random shifts. That changes the given tables of Seebeck coefficients and conductivities by 3% or less, with a coefficient's size taken as at least 86 μV/K and at most 500.", "A null Seebeck coefficient at one doping is where the Fermi level would lie over 0.5 eV beyond the gap, which wasn't calculated."]}, "run_times": {"this_property": ["r²SCAN+SOC single point with band energies, 4 runs (40 atoms, 24 k-points): from 34 s (bands at 14 k-points) to 2.4 min (bands at 73 k-points) on 16 vCPUs (Intel Xeon), summing to 4.7 min.", "Gaussian-process model of a hybrid's correction to the bands, 3 runs: 1 to 2 s each on 4 vCPUs (AMD EPYC), summing to 5 s.", "HSE06+SOC single point with band energies, 5 runs (40 atoms, 12 k-points, bands at 6 k-points, light settings): 2.0 to 3.2 min each on 32 vCPUs (Intel Xeon), summing to 12 min.", "r²SCAN+SOC single point with band energies, 3 runs (40 atoms, 24 k-points): from 81 s (bands at 59 k-points) to 2.2 min (bands at 58 k-points) on 16 vCPUs (Intel Xeon), summing to 5.7 min.", "BoltzTraP2, band interpolation and Boltzmann transport, 3 runs (40 atoms, 14 bands): from 21 s to 25 s (both of those: 258 irreducible k-points) on 4 vCPUs (AMD EPYC), summing to 68 s.", "BoltzTraP2, band interpolation and search for valleys (40 atoms, 14 bands, 88 irreducible k-points): 3 s on 4 vCPUs (AMD EPYC).", "Together these used 9.4 vCPU-hours."]}}